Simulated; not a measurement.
{"formula": "In3GaO6", "space_group": "R-3", "property": "point defect", "of": {"defect": "interstitial In"}, "method": {"name": "HSE06 supercell at one k-point, with the atoms held where r²SCAN left them after a search in PBEsol, and corrected for its size", "program": "VASP 6.6.1, with our DFT code for the band gap and the permittivities, and pydefect 0.10.1 for the correction", "known_error": "This sort of defect wasn't checked systematically, but donors' levels deeper than 0.1 eV were 0.3 eV from measured ones on average, and anion vacancies' 0.5 eV."}, "notes": ["Charges from +3 to +1 were calculated, in a supercell of 80 atoms whose images lie 10.6 Å apart. There, at one mean-value k-point, away from Γ, VASP relaxed eight defect structures with PBEsol, and then, with r²SCAN, the best at each charge that the defect held. A relaxation stops, often at its first step in the second functional, once it is predicted to gain under 4 meV more in the first or 8 meV in the second, and that gain is counted. One that runs out of steps may have up to 50 meV left. The size correction (after Kumagai and Oba) uses a static permittivity of 10.4 to 11.8 by axis.", "Only its likeliest places were calculated, so a lower one may have been missed. Only the nearest neighbours are listed, so longer bonds may be left out.", "The remaining notes are on the crystal's structure and ground state.", "The gap of an oxide of Zn, Cd, In or tetravalent Sn in r²SCAN is often half the real one."], "caution": "Some of these results are doubtful; see the notes after them.", "structure": {"cell": {"a": 8.94, "c": 10.578}, "sites": [["In", "18f", 0.0426, 0.2667, 0.2067], ["Ga", "3a", 0, 0, 0], ["Ga", "3b", 0, 0, 0.5], ["O", "18f", 0.0241, 0.2036, 0.4026], ["O", "18f", 0.0268, 0.185, 0.883]], "relaxed_in": "r²SCAN", "starting_structure": "a calculated one from the Alexandria database"}, "values": {"host_band_gap_eV": 3.0, "stable_charges": [3, 2, 1, 0], "further_charges_may_be_stable": true, "transition_levels": [{"charges": "+3/+2", "above_valence_band_eV": 2.79, "below_conduction_band_eV": 0.21, "kind": "shallow donor"}, {"charges": "+2/+1", "above_valence_band_eV": 2.9, "below_conduction_band_eV": 0.09, "kind": "shallow donor"}, {"charges": "+1/0", "above_valence_band_eV": 2.97, "below_conduction_band_eV": 0.02, "kind": "shallow donor"}]}, "ground_state": {"method": "r²SCAN", "program": "our DFT code", "energy_above_hull_meV_per_atom": 20, "magnetic_order": "none"}, "notes_on_the_results": {"notes": ["VASP then ran HSE06 on two of the defect's structures and on the perfect cell, with the atoms held. Those are the states that were stable in r²SCAN or might become so, and the hybrid hasn't tested any other charge. The valence-band top is the perfect cell's highest level, moved by r²SCAN's step from its k-point to the true top, and the gap of 3.0 eV is HSE06's by our DFT code.", "As the Fermi level rises through the gap, the defect's charge goes from +3 to +2, then +1, then 0. (+3/+2) is shallow: no deeper state of its electron was found, and a hydrogen-like model with a calculated band mass of 0.22 free-electron masses binds it by roughly 0.21 eV. (+2/+1) is shallow: no deeper state of its electron was found, and a hydrogen-like model with a calculated band mass of 0.22 free-electron masses binds it by roughly 0.092 eV. (+1/0) is shallow: no supercell had that charge, and a hydrogen-like model with a calculated band mass of 0.22 free-electron masses binds it by roughly 0.023 eV. No negative state was found to be stable in the gap.", "Counting from the valence-band top, the study from r²SCAN's energies, in the same gap, has (+3/+2) shallow, about 0.21 eV from the conduction-band bottom by a hydrogen-like model; (+2/+1) shallow, about 0.092 eV from the conduction-band bottom by a hydrogen-like model; (+1/0) shallow, about 0.023 eV from the conduction-band bottom by a hydrogen-like model.", "At a charge of +3, it has 6 O at 2.09 to 2.22 Å.", "In HSE06 some of the charge is in a band at a charge of +2, so that state is left out.", "No run was made at a charge of 0, so a deeper state there isn't ruled out. No run was made at a negative charge, since the search stops where PBEsol shows no level of the defect's own for more electrons, so such a state isn't ruled out.", "These further numbers aren't settled. A state at a charge of +2 isn't counted, since some of the charge is in a band. If it is counted, then by HSE06's own states, at +3 and +2, (+3/+2) lies 0.19 eV below the conduction-band bottom. The energy of so spread an electron depends on the cell. At its one k-point, the perfect crystal's lowest empty level lies 0.91 eV above the conduction-band bottom, and the electron gains up to 0.13 eV by exchange with itself.", "A shallow level's depth isn't the hybrid's own, since the model takes its mass and permittivity from the study in r²SCAN. HSE06 often makes so wide a gap too narrow, by a few tenths of an eV or, in the widest, by over 2 eV, so levels may lie further from one edge or both than is given, and one just inside the true gap may be missed."]}, "run_times": {"this_property": ["Our DFT code, r²SCAN single point (20 atoms, 54 k-points): 14 s on 4 vCPUs (Intel Xeon).", "Our DFT code, HSE06 single point with band energies (20 atoms, 54 k-points, bands at 2 k-points): 84 s on 16 vCPUs (AMD EPYC).", "Our DFT code, r²SCAN single point with band energies (20 atoms, 81 k-points, bands at 4 k-points): 14 s on 4 vCPUs (AMD EPYC).", "Our DFT code, r²SCAN DFPT Γ-point phonons, permittivity and Born charges with their ground state (20 atoms, 54 k-points, further k-points of its own for the field's response): 79 s on 16 vCPUs (AMD EPYC).", "pydefect, finite-size charge corrections, 13 runs: 2 to 3 s each on 4 vCPUs, summing to 29 s.", "Its runs, timed or not, include those on the perfect crystal, and the semilocal search for the defect's structures."]}}